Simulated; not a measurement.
{"formula": "CsSnVBr6", "space_group": "P312", "property": "band gap", "method": {"name": "HSE06, without phonons or spin–orbit coupling, but for the values that name the coupling", "program": "dft", "known_error": "In our tests on 44 magnetic insulators of 3d metals, HSE06 missed the measured gap, mostly an edge of absorption, by 0.7 eV on average, and was usually too wide."}, "notes": ["Whether the gap is direct is judged in the zone of the magnetic cell, which is twice as large as the crystal's primitive cell and folds its bands.", "HSE06 can hold up moments and open a false gap in a compound that is really a metal, as many with one d electron or a mixed valence are.", "That is with the moments along c, and is only an estimate, since a magnet's band edges may be other states in the two methods.", "The remaining notes are on the crystal's structure and ground state.", "r²SCAN+U+rVV10 can choose the wrong magnetic order, or give one to a crystal that really has none."], "caution": "The crystal's structure or ground state is in some doubt; see the notes after the results.", "values": {"band_gap_eV": 1.04, "gap_type": "indirect", "least_direct_gap_eV": 1.08, "band_gap_with_spin_orbit_eV": 1.01, "sizes_of_the_largest_moments_within_atomic_spheres_μB": {"V": 2.44, "Sn": 0.19}}, "structure": {"cell": {"a": 6.992, "c": 8.064}, "sites": [["Cs", "1a", 0, 0, 0], ["Sn", "1d", "1/3", "2/3", 0.5], ["V", "1f", "2/3", "1/3", 0.5], ["Br", "6l", 0.3718, 0.0221, 0.6888]], "relaxed_in": "r²SCAN+U+rVV10 (U = 1 eV on V)", "starting_structure": "a calculated one from the Alexandria database"}, "ground_state": {"method": "r²SCAN+U+rVV10", "program": "dft", "energy_above_hull_meV_per_atom": 90, "band_gap_eV": 0.63, "band_gap_with_spin_orbit_eV": 0.6, "magnetic_order": "antiferromagnetic", "kind_of_order_is_decided_in_this_method": false}, "notes_on_the_results": {"notes": ["The gap with spin–orbit coupling is HSE06's, less the 0.03 eV that the coupling takes from the gap in r²SCAN+U+rVV10 on this structure.", "The remaining notes are on the crystal's structure and ground state.", "The magnetic order is undecided, since the lowest states are too close to rank with confidence.", "The gap depends on the order: in r²SCAN+U+rVV10 and on the same k-points, another state, with a net moment of 2.0 μB per formula unit, has a gap that is 0.06 eV narrower."]}, "run_times": {"this_property": ["HSE06 single point with band energies, 2 runs (18 atoms, 12 k-points, bands at 10 k-points, spin-polarised): 60 s to 2.1 min each on 32 vCPUs.", "PBEsol+U single point, 2 runs (18 atoms, 9 k-points, spin-polarised): 15 to 21 s each on 4 vCPUs (Intel Xeon).", "PBEsol+U search for the lowest filling of the orbitals (18 atoms, 9 k-points, spin-polarised, light settings): 17 s on 4 vCPUs (Intel Xeon).", "Together these used 1.7 vCPU-hours."]}}